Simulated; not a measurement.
{"formula": "ScAg2Au8", "space_group": "C2/m", "property": "plasma frequency and Fermi velocity", "method": {"name": "r²SCAN", "program": "The DFT code and BoltzTraP2 26.3.1", "known_error": "In our tests on 28 metals, its plasma frequencies missed the measured ones by 13% in the median and were mostly too high, most of all in the magnets Fe and FeSn, at 1.7 and 2.6 times the measured."}, "notes": ["BoltzTraP2 interpolated the bands from 896 irreducible k-points. The sums over the Fermi surface are at 300 K, without spin–orbit coupling. The plasma frequency is Drude's, unscreened. All electrons are taken to have one mean free path λ, which isn't calculated. Correlations that make electrons heavier are left out."], "values": {"plasma_frequency_eV": 4.81, "rms_fermi_velocity_1e5_m_per_s": 7.41, "resistivity_times_mean_free_path_1e-16_ohm_m2": 17.0, "lowest_plasma_frequency_eV": 4.53, "highest_plasma_frequency_eV": 5.06, "resistivity_times_mean_free_path_along_best_axis_1e-16_ohm_m2": 15.5, "resistivity_times_mean_free_path_along_worst_axis_1e-16_ohm_m2": 19.0}, "structure": {"cell": {"a": 14.979, "b": 4.105, "c": 6.54, "beta": 105.44}, "sites": [["Sc", "2a", 0, 0, 0], ["Ag", "4i", 0.2756, 0, 0.3664], ["Au", "4i", 0.092, 0, 0.4488], ["Au", "4i", 0.1809, 0, 0.9136], ["Au", "4i", 0.3637, 0, 0.8189], ["Au", "4i", 0.4556, 0, 0.2712]], "relaxed_in": "r²SCAN", "starting_structure": "a calculated one from the Alexandria database"}, "ground_state": {"method": "r²SCAN", "program": "dft", "energy_above_hull_meV_per_atom": 14, "magnetic_order": "none"}, "notes_on_the_results": {"notes": ["The plasma frequency is 5.06 eV at 15° from [10−1], 4.81 along b and 4.53 at 29° from [101], with a root mean square of 4.81. On their own k-mesh, these sums have 0.28 states per eV and atom at the Fermi level.", "The resistivity times λ is 15.5 × 10⁻¹⁶ Ω m² at 12° from [10−1], 16.9 along b and 19.0 at 32° from [101], with a harmonic mean of 17.0."]}, "run_times": {"this_property": ["r²SCAN single point with band energies, 6 runs (11 atoms, 225 k-points): from 12 s (bands at 121 k-points) to 29 s (bands at 320 k-points) on 16 vCPUs (AMD EPYC), summing to 2.1 min.", "BoltzTraP2, band interpolation and Boltzmann transport, 3 runs (11 atoms, 5 bands): from 8 s (121 irreducible k-points) to 11 s (896 irreducible k-points) on 4 vCPUs (Intel Xeon), summing to 30 s.", "Together these used 35 vCPU-minutes."]}}